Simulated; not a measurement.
{"material": "amorphous Sb₂₄Si₁₁Se₃₆.₄Te₂₈.₆", "family": "chalcogenide glasses", "design": {"Ge": 0, "As": 0, "Sb": 24, "Si": 11, "Ga": 0, "chalcogens": {"Se": 56, "Te": 44}}, "nominal_atomic_percent": {"Sb": 24, "Si": 11, "Se": 36.4, "Te": 28.6}, "method": "One small cell of this glass, which a learned potential quenched from the melt. r²SCAN-D3 in the DFT code relaxed the atoms without spin, in a cell whose volume the potential had set, and HSE06 was run on the result. A gap lies between a cell's highest filled and lowest empty levels at Γ. The gap without tail states leaves about four orbitals per hundred atoms out of each band. The formation energy is from the elements' crystals, with no correction. The quench is many orders of magnitude faster than any real melt's, and the glass has no hydrogen or pores, so a deposited film may be denser or lighter. This composition may crystallise or unmix when it is really melted. In tests r²SCAN-D3 lowered the potential's resting cells by 20 to 75 meV/atom, so the potential's structures are approximate. No glass with Sb and without Ge was compared with measurements. In such selenides this potential has given Sb four Se at 2.72 Å, where measured Ge–Ga–Sb–Se glasses have three at 2.58 Å, so this network may be its artefact.", "check_against_measurements": "None of these values has been checked against measurements.", "atoms_in_the_cell": {"Sb": 20, "Se": 30, "Si": 9, "Te": 23}, "shows_crystalline_order": false, "formation_energy_ev_per_atom": -0.152, "relaxation": {"converged": true, "steps": 20, "energy_change_ev": -1.916, "largest_force_left_ev_per_angstrom": 0.055}, "structure_from_the_learned_potential": {"cubic_cell_side_angstrom": 14.004, "positions_angstrom": {"Sb": [[13.711, 2.325, 4.681], [0.678, 4.26, 9.221], [11.407, 5.382, 10.742], [8.225, 3.553, 11.718], [4.895, 7.813, 8.13], [11.232, 13.757, 2.374], [8.336, 0.317, 0.119], [5.483, 2.296, 3.042], [12.313, 0.903, 8.431], [9.444, 12.364, 10.84], [4.115, 5.142, 5.364], [0.708, 1.486, 0.293], [8.345, 6.992, 5.854], [0.565, 7.375, 11.9], [7.424, 10.12, 10.94], [13.741, 7.592, 2.07], [11.41, 4.679, 6.541], [7.809, 11.688, 2.75], [5.492, 1.882, 7.032], [12.173, 10.225, 4.46]], "Se": [[10.724, 11.516, 8.725], [6.058, 5.975, 11.845], [9.181, 1.341, 2.341], [13.167, 6.441, 9.154], [13.811, 4.793, 5.479], [12.556, 6.109, 12.958], [2.311, 7.305, 8.087], [0.087, 11.946, 4.791], [3.184, 10.581, 2.943], [6.355, 4.427, 4.291], [12.697, 2.908, 10.302], [13.668, 10.013, 8.191], [9.895, 12.233, 0.609], [1.057, 13.832, 2.334], [8.698, 7.789, 13.9], [2.461, 11.711, 13.494], [5.603, 7.151, 1.495], [5.868, 2.383, 11.446], [4.606, 13.667, 1.378], [8.389, 9.2, 3.306], [5.704, 12.701, 12.017], [13.107, 9.814, 11.931], [2.516, 10.343, 10.236], [5.513, 5.241, 8.328], [6.384, 10.683, 0.722], [8.115, 0.115, 9.436], [2.973, 1.285, 12.321], [10.494, 8.32, 6.788], [0.788, 8.225, 4.543], [2.99, 10.697, 6.543]], "Si": [[2.684, 12.419, 1.651], [0.257, 10.77, 10.274], [1.666, 10.335, 4.654], [7.254, 8.726, 1.395], [9.581, 9.566, 8.429], [6.984, 6.284, 13.903], [3.885, 13.483, 13.205], [1.885, 9.535, 8.188], [6.105, 0.34, 10.455]], "Te": [[7.177, 10.36, 8.12], [12.775, 2.958, 1.873], [12.974, 13.516, 13.094], [2.368, 5.174, 3.064], [2.029, 4.764, 11.575], [10.206, 1.569, 12.419], [5.917, 12.157, 4.886], [0.061, 13.331, 10.565], [0.816, 1.198, 7.294], [3.595, 3.573, 1.272], [1.886, 7.98, 0.346], [12.464, 10.079, 1.669], [8.072, 5.079, 8.004], [7.821, 4.012, 0.5], [10.084, 5.511, 4.217], [4.351, 13.948, 8.672], [11.035, 1.963, 5.767], [9.482, 8.195, 10.528], [4.839, 8.211, 11.393], [4.975, 7.824, 5.202], [10.296, 12.378, 4.732], [7.406, 0.306, 5.643], [3.533, 1.646, 5.014]]}}, "structure_relaxed_by_dft": {"cubic_cell_side_angstrom": 14.004, "positions_angstrom": {"Sb": [[13.885, 2.801, 4.456], [0.363, 4.333, 9.06], [11.169, 5.907, 10.847], [8.482, 3.03, 10.919], [4.681, 7.76, 8.031], [11.197, 13.597, 1.977], [8.283, 0.272, 13.983], [5.299, 1.966, 3.096], [12.227, 1.129, 8.073], [9.144, 12.711, 10.522], [3.786, 4.882, 5.553], [0.889, 1.534, 0.211], [8.045, 7.679, 5.922], [0.657, 7.231, 11.889], [7.323, 9.721, 11.593], [13.851, 7.684, 2.143], [11.085, 4.908, 6.475], [7.577, 11.603, 2.767], [5.242, 1.676, 6.856], [12.179, 10.288, 4.353]], "Se": [[10.725, 11.937, 8.601], [6.397, 5.787, 11.936], [9.247, 1.291, 2.128], [12.959, 6.74, 9.285], [13.452, 5.202, 5.402], [12.522, 6.194, 13.009], [2.105, 7.347, 8.094], [0.074, 11.974, 4.956], [3.115, 10.535, 2.958], [5.977, 4.053, 4.519], [12.099, 3.146, 9.787], [13.646, 10.228, 8.33], [9.6, 12.066, 0.331], [1.225, 13.874, 2.289], [9.063, 7.879, 13.968], [2.62, 11.586, 13.499], [6.487, 6.432, 1.737], [6.013, 2.365, 11.574], [4.859, 13.382, 1.373], [8.782, 9.333, 3.27], [5.855, 12.627, 11.839], [13.292, 9.805, 12.103], [2.588, 10.376, 10.22], [5.399, 5.286, 8.382], [6.107, 10.122, 1.082], [7.874, 0.486, 9.124], [3.214, 1.158, 12.406], [10.359, 8.571, 7.019], [0.809, 8.288, 4.612], [3.028, 10.673, 6.597]], "Si": [[2.783, 12.363, 1.639], [0.31, 10.868, 10.468], [1.671, 10.406, 4.72], [7.533, 8.462, 1.569], [9.61, 9.911, 8.672], [7.654, 6.077, 13.8], [4.086, 13.311, 13.181], [1.814, 9.614, 8.218], [5.901, 0.44, 10.366]], "Te": [[7.175, 10.607, 8.835], [12.675, 2.716, 1.881], [13.163, 13.413, 13.183], [2.001, 4.798, 3.255], [1.67, 4.349, 11.467], [10.306, 1.086, 12.033], [6.179, 11.772, 5.308], [0.077, 13.404, 10.606], [0.862, 1.494, 7.618], [3.427, 3.403, 1.369], [2.011, 7.673, 0.402], [12.683, 10.182, 1.582], [7.841, 6.11, 8.331], [9.027, 4.002, 13.622], [9.567, 5.896, 4.328], [4.149, 13.86, 8.698], [11.023, 2.234, 5.591], [9.973, 8.898, 10.964], [5.065, 7.939, 11.6], [4.799, 7.478, 5.163], [10.43, 12.533, 4.483], [7.284, 0.267, 5.438], [3.321, 1.07, 4.903]]}}, "run_times": ["a learned potential's quench at 0.5 K/ps in LAMMPS, 4 melts to a run, 4 runs (399 to 401 atoms): 4,521 to 5,922 s each on 4 vCPUs (AMD EPYC).", "a learned potential's quench of 6 small cells in LAMMPS (82 atoms): 234 s on 4 vCPUs (AMD EPYC).", "r²SCAN-D3 relaxation, 6 runs (77 to 83 atoms): 145 to 567 s each on 16 vCPUs (AMD EPYC, Intel Xeon).", "r²SCAN-D3 single point, 6 runs (77 to 83 atoms): 10 to 20 s each on 16 vCPUs (AMD EPYC, Intel Xeon).", "HSE06 single point, 6 runs (77 to 83 atoms): 29 to 60 s each on 16 vCPUs (AMD EPYC, Intel Xeon)."]}